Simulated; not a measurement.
{"formula": "Zn3Se2S", "space_group": "Cc", "property": "core-level shift in X-ray photoemission", "of": {"line": "Se 3d", "reference": "2H-NbSe₂, in space group 194"}, "method": {"name": "r²SCAN without spin–orbit coupling, with a core electron taken out of one atom in a supercell of 36 atoms, and the valence electrons relaxed (ΔSCF). Our own script subtracts the reference crystal's result", "program": "VASP 6.6.1, with our DFT code and pydefect 0.10.1 for a charged supercell's images", "known_error": "In our tests on 31 lines of mostly covalent crystals with a gap and no oxygen or halogen, it missed the measured shifts by 0.3 eV on average, usually too high, and by about 0.9 in diamond, AlN and ZnS, while in ionic oxides most shifts were about 1 eV too high."}, "notes": ["The hole leaves the supercell charged. The screening part includes a correction of +0.36 eV for its periodic images, with the electrons' permittivity of 6.1 that our DFT code gives in r²SCAN.", "Counted from the valence band's top, as the known error's measurements of such crystals are too, a shift tells as much of that top as of the atom's charge. Counted from the Fermi level, as most spectra are, the line would lie higher by up to that top's real distance from the conduction band. The top is r²SCAN's, whose error differs between kinds of state, so a small shift between two crystals with unlike tops may be the functional's.", "The sites of Se are numbered as the structure lists them, and a value without a site is the mean over its atoms.", "A positive shift is a higher binding energy than the reference's. The initial-state part is from the level's depth in the ground state, and the screening part is positive where the hole is screened less well than in the reference. Satellites, vibrations and surfaces are left out.", "The level's depth is from the crystal's own cell, and the screening part from two runs of the supercell with the same settings, with the hole and without. There the hole's atom is a species of its own, and the others may have softer PAW files.", "The reference was calculated at its measured structure.", "The remaining notes are on the crystal's structure and ground state.", "The gap in r²SCAN is typically 20 to 30% too narrow, by our tests."], "structure": {"cell": {"a": 6.825, "b": 11.823, "c": 6.822, "beta": 109.44}, "sites": [["Zn", "4a", 0, 0.0775, 0], ["Zn", "4a", 0.0034, 0.2432, 0.513], ["Zn", "4a", 0.0186, 0.4165, 0.0135], ["Se", "4a", 0.3817, 0.084, 0.1335], ["Se", "4a", 0.3826, 0.2521, 0.6334], ["S", "4a", 0.3823, 0.4187, 0.1342]], "relaxed_in": "r²SCAN", "starting_structure": "a calculated one from the Alexandria database"}, "values": {"binding_energy_from_the_valence_band_top_eV": 53.38, "binding_energy_shift_eV": 0.28, "initial_state_part_eV": -0.55, "screening_part_eV": 0.83, "binding_energy_from_the_valence_band_top_by_site_eV": {"Se1": 53.38, "Se2": 53.38}, "binding_energy_shift_by_site_eV": {"Se1": 0.28, "Se2": 0.28}, "initial_state_part_by_site_eV": {"Se1": -0.55, "Se2": -0.55}, "screening_part_by_site_eV": {"Se1": 0.83, "Se2": 0.83}, "counted_from": "the valence band's top", "reference_counted_from": "the Fermi level"}, "ground_state": {"method": "r²SCAN", "program": "our DFT code", "energy_above_hull_meV_per_atom": 5, "magnetic_order": "none"}, "run_times": {"this_property": ["Our DFT code, r²SCAN DFPT permittivity and Born charges with their ground state (12 atoms, 80 k-points, 7×7×7 k-mesh for the density and further k-points of its own for the field's response): 1.8 min on 16 vCPUs (AMD EPYC).", "pydefect, image-charge correction: 2 s on 4 vCPUs (Intel Xeon).", "Its runs, timed or not, include those on its reference."]}}